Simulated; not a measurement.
{"formula": "SiAsS", "space_group": "P-1", "property": "phonon spectrum", "method": {"name": "harmonic phonons by finite displacements in r²SCAN+rVV10", "program": "The DFT code for the forces and phonopy 4.13 for the interpolation, with our own scripts for the force constants and sums", "known_error": "In our tests of r²SCAN on insulators without moments, the highest optical frequency at Γ, without any longitudinal shift, was typically 1.3% from the measured one (91 crystals) and the entropy at 298 K 1.2% (62), with nine in ten within about 6 and 4%, but one soft polar mode was 30% too low."}, "notes": ["The force constants are from frozen waves at 8 distinct wavevectors, on a superlattice that is at least 8 Å across.", "The LO–TO splitting is from Born charges and ε∞ found by perturbation theory with r²SCAN.", "The optical frequencies at Γ are without the shift of the longitudinal modes.", "The sums over the modes are given whether or not the crystal survives to each temperature, and leave out anharmonicity and thermal expansion.", "An instability between the calculated wavevectors could be missed, as could a weak one to a uniform strain.", "The Debye temperature is that of a Debye spectrum with the same mean frequency, and can lie far from the usual one, which rests on the sound waves.", "The dispersion's lines are in the reciprocal axes of the conventional cell, and run from Γ up to the wave that doubles the primitive cell. A point with * is interpolated, which is least sure for the lowest branches, and can make a real mode imaginary. At ζ = 0 the longitudinal modes have their shift for that direction. On a superlattice under 10 Å across, a low mode with * can be off by half or more, as one was in our test of HfVGe. Here the interpolation may well make the lowest modes too soft.", "Wavevectors q are in the reciprocal axes of the conventional cell.", "The remaining notes are on the crystal's structure and ground state.", "The gap in r²SCAN+rVV10 is typically 20 to 30% too narrow, by our tests."], "caution": "Some of these results are doubtful; see the notes after them.", "structure": {"cell": {"a": 4.395, "b": 5.847, "c": 6.075, "alpha": 66.33, "beta": 78.28, "gamma": 89.91}, "sites": [["Si", "2i", 0.0006, 0.2602, 0.4987], ["As", "2i", 0.4016, 0.0789, 0.3075], ["S", "2i", 0.1311, 0.3933, 0.7529]], "relaxed_in": "r²SCAN+rVV10", "starting_structure": "a calculated one from the Alexandria database"}, "values": {"has_imaginary_modes": false, "highest_frequency_cm-1": 555, "optical_frequencies_at_gamma_cm-1": [115, 138, 150, 155, 189, 209, 238, 242, 342, 350, 404, 430, 431, 538, 541], "highest_longitudinal_frequency_at_gamma_cm-1": 550, "frequencies_at_zone_boundary_cm-1": {"q = (0, 0, 1/2)": [18, 39, 55, 111, 137, 145, 148, 186, 212, 240, 244, 341, 350, 404, 429, 432, 544, 552], "q = (0, 1/2, 1/2)": [47, 62, 71, 133, 136, 139, 174, 176, 180, 240, 249, 334, 352, 389, 430, 514, 518, 555], "q = (1/2, 0, 1/2)": [50, 52, 94, 106, 120, 131, 163, 172, 201, 238, 245, 335, 340, 429, 429, 439, 522, 555], "q = (0, 1/2, 0)": [53, 65, 72, 132, 137, 140, 171, 175, 181, 240, 248, 335, 352, 390, 431, 518, 522, 553], "q = (1/2, 0, 0)": [56, 70, 91, 105, 121, 129, 163, 166, 201, 237, 248, 336, 341, 430, 431, 438, 529, 545], "q = (1/2, 1/2, 0)": [59, 81, 87, 113, 123, 149, 152, 174, 175, 246, 248, 336, 347, 427, 437, 462, 515, 542], "q = (1/2, 1/2, 1/2)": [65, 83, 88, 111, 125, 150, 151, 171, 175, 247, 248, 335, 347, 426, 437, 463, 513, 545]}, "dispersion_cm-1": {"(ζ, 0, 0)": {"ζ = 0": [0, 0, 0, 115, 138, 151, 155, 189, 209, 238, 242, 342, 350, 423, 430, 431, 541, 541], "ζ = 1/8*": [13, 28, 35, 116, 130, 151, 156, 185, 209, 239, 243, 341, 348, 424, 429, 433, 538, 543], "ζ = 1/4*": [30, 54, 64, 114, 119, 144, 160, 176, 208, 239, 245, 338, 345, 427, 430, 436, 534, 544], "ζ = 3/8*": [47, 72, 78, 112, 114, 135, 162, 169, 204, 238, 247, 337, 343, 429, 431, 437, 531, 545], "ζ = 1/2": [56, 70, 91, 105, 121, 129, 163, 166, 201, 237, 248, 336, 341, 430, 431, 438, 529, 545]}, "(0, ζ, 0)": {"ζ = 0": [0, 0, 0, 115, 138, 150, 155, 189, 209, 238, 242, 342, 350, 404, 430, 500, 541, 541], "ζ = 1/8*": [13, 24, 45, 110, 138, 149, 156, 188, 206, 239, 242, 343, 348, 402, 430, 501, 539, 544], "ζ = 1/4*": [27, 45, 86, 98, 139, 144, 162, 185, 197, 240, 244, 342, 346, 398, 430, 505, 534, 547], "ζ = 3/8*": [42, 60, 82, 120, 136, 140, 168, 181, 186, 240, 247, 337, 350, 392, 431, 512, 528, 551], "ζ = 1/2": [53, 65, 72, 132, 137, 140, 171, 175, 181, 240, 248, 335, 352, 390, 431, 518, 522, 553]}, "(0, 0, ζ)": {"ζ = 0": [0, 0, 0, 115, 138, 150, 155, 189, 209, 238, 242, 342, 350, 404, 430, 431, 541, 546], "ζ = 1/8*": [6, 15, 20, 114, 138, 150, 154, 189, 210, 239, 242, 342, 350, 404, 429, 432, 542, 547], "ζ = 1/4*": [12, 27, 38, 113, 138, 149, 151, 188, 211, 239, 243, 342, 350, 404, 429, 432, 543, 549], "ζ = 3/8*": [16, 36, 50, 112, 137, 147, 149, 187, 212, 240, 244, 342, 350, 404, 429, 432, 544, 551], "ζ = 1/2": [18, 39, 55, 111, 137, 145, 148, 186, 212, 240, 244, 341, 350, 404, 429, 432, 544, 552]}}, "density_of_states": {"bin_width_cm-1": 40, "percent_of_modes": [2, 11, 11, 11, 13, 3, 10, 0, 11, 1, 11, 3, 3, 10]}, "mean_frequency_cm-1": 258, "mean_frequency_by_element_cm-1": {"Si": 359, "As": 165, "S": 252}, "debye_temperature_of_the_mean_frequency_K": 496, "widest_gap_cm-1": 80, "branch_groups": [{"branches": 9, "range_cm-1": [0, 212], "kinetic_energy_percent": {"As": 45, "S": 38, "Si": 17}}, {"branches": 2, "range_cm-1": [237, 251], "kinetic_energy_percent": {"As": 73, "S": 21}}, {"branches": 2, "range_cm-1": [331, 353], "kinetic_energy_percent": {"Si": 55, "S": 33, "As": 11}}, {"branches": 5, "range_cm-1": [389, 555], "kinetic_energy_percent": {"Si": 66, "S": 29}}], "zero_point_energy_meV_per_atom": 48.1, "vibrational_free_energy_meV_per_atom": {"50 K": 47, "100 K": 44, "200 K": 29, "298 K": 5, "600 K": -108, "1000 K": -316}, "vibrational_entropy_J_per_K_mol_atoms": {"50 K": 3.3, "100 K": 9.1, "200 K": 19.5, "298 K": 27.4, "600 K": 43.4, "1000 K": 55.8}, "isochoric_heat_capacity_J_per_K_mol_atoms": {"50 K": 5.6, "100 K": 11.5, "200 K": 18.3, "298 K": 21.3, "600 K": 23.9, "1000 K": 24.6}, "isochoric_specific_heat_at_298_K_J_per_g_K": 0.473, "mean_on_site_force_constant_N_per_m": {"Si": 252, "As": 162, "S": 166}, "rms_displacement_along_one_axis_at_298_K_Å": null, "rms_displacement_along_one_axis_at_0_K_Å": null, "rms_displacement_by_axis_at_298_K_Å": null}, "ground_state": {"method": "r²SCAN+rVV10", "program": "dft", "energy_above_hull_meV_per_atom": 67, "magnetic_order": "none"}, "notes_on_the_results": {"notes": ["No mode is imaginary at the wavevectors that were calculated. Between them the interpolation dips to 13i cm⁻¹ in a few modes, which is probably its own error. Calculated directly at q = (1/8, 1/8, 1/8), where it gave 11i, the lowest mode is 23 cm⁻¹.", "The zone's boundary is listed only where a wave doubles the cell. The softest mode there has 56% of its kinetic energy on As, 23% on S and 21% on Si, and moves the atoms mostly along b.", "The displacements are unsettled and may be far off, and the sums at 50 to 200 K are less sure than the rest, since they rest on the longest waves, which the interpolation makes too soft."]}, "run_times": {"this_property": ["r²SCAN+rVV10 single point, 91 runs: from 8 s (6 atoms, 288 k-points) to 62 s (48 atoms, 30 k-points) on 16 vCPUs (AMD EPYC), summing to 28 min.", "r²SCAN+rVV10 single point (6 atoms, 240 k-points): 16 s on 4 vCPUs (AMD EPYC).", "r²SCAN DFPT permittivity and Born charges with their ground state (6 atoms, 112 k-points, further k-points of its own for the field's response): 28 s on 16 vCPUs (AMD EPYC).", "phonopy, phonon spectrum and thermal properties from given force constants (6 atoms): 2 s on 4 vCPUs (Intel Xeon).", "phonopy, phonon density of states from given force constants (6 atoms): 2 s on 4 vCPUs (Intel Xeon).", "phonopy, phonon dispersion from given force constants (6 atoms): 2 s on 4 vCPUs (Intel Xeon).", "Together these used 7.7 vCPU-hours."]}}